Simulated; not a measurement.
{"formula": "In3AlF6", "space_group": "Fmmm", "property": "band gap", "method": {"name": "HSE06, without phonons or spin–orbit coupling, but for the values that name the coupling", "program": "dft", "known_error": "In our tests on 31 oxides and halides of Zn, Cd, Ga, In, Ge, Sn or Sb, HSE06's gap was nearly always narrower than the measured one, by 0.55 eV on average."}, "notes": ["HSE06's band edges were sought on its k-mesh, at points where the ground state's bands lie at or near their edges, and where its own levels pointed to a narrower gap. So a place that symmetry doesn't fix is usually taken from those bands, and is only rough.", "Coordinates of k are in the reciprocal axes of the conventional cell."], "structure": {"cell": {"a": 7.367, "b": 8.866, "c": 10.456}, "sites": [["In", "4a", 0, 0, 0], ["In", "8f", 0.25, 0.25, 0.25], ["Al", "4b", 0, 0, 0.5], ["F", "8h", 0, 0.2957, 0], ["F", "16n", 0.1747, 0, 0.3771]], "relaxed_in": "r²SCAN", "starting_structure": "a calculated one from the Alexandria database"}, "values": {"band_gap_eV": 1.76, "gap_type": "indirect", "valence_top_at": "Γ", "conduction_bottom_at": "near k = (0, 0.29, 1)", "least_direct_gap_eV": 1.85, "least_direct_gap_at": "zone-boundary point k = (0, 0, 1)", "band_gap_with_spin_orbit_eV": 1.75}, "ground_state": {"method": "r²SCAN", "program": "dft", "energy_above_hull_meV_per_atom": 110, "band_gap_eV": 1.29, "magnetic_order": "none"}, "notes_on_the_results": {"notes": ["The gap with spin–orbit coupling is HSE06's, less the 0.01 eV that the coupling takes from the gap in r²SCAN on this structure."]}, "run_times": {"this_property": ["HSE06 single point with band energies (10 atoms, 105 k-points, bands at 6 k-points): 18 s on 16 vCPUs (AMD EPYC).", "r²SCAN+SOC single point with band energies (10 atoms, 4×4×4 k-mesh, with a search for the band edges over many further k-points): 8 s on 16 vCPUs (AMD EPYC).", "Together these used 6.9 vCPU-minutes.", "Of these, the runs added for a study of the band edges with spin–orbit coupling (methods run: r²SCAN+SOC) used 2.1 vCPU-minutes.", "A calculation may also rest on runs that weren't added for it."]}}